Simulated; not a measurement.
{"formula": "Li2NpTiS4", "space_group": "P2/m", "property": "relaxed structure and formation energy", "method": {"name": "r²SCAN", "program": "dft", "known_error": "On compounds of Pa to Cm in our tests, with or without rVV10, it missed over 50 measured formation enthalpies by 0.07 to 0.08 eV per atom and 147 volumes by 2.2% on average."}, "notes": ["A learned potential took the relaxation's first steps, and DFT finished it. No distortion of lower symmetry was looked for, except any that an order of spins or orbitals brings, so the crystal may be unstable against one.", "The values with spin–orbit coupling rest on a further run, with no atom moved and the spins started along c. All the others leave it out. With Pa to Cm we haven't tested the coupling's effect on the formation energy against measurement, and it can differ much between functionals and between programs.", "The hull is built from a list of measured and predicted phases of these elements, in the same method. Most of those were relaxed by a learned potential and then loosely by DFT, which in a few left the potential's cell as it was.", "In our tests the cohesive energies of 22 transition metals missed by 0.4 eV per atom on average, and a compound carries its elements' errors in proportion.", "In our tests the cohesive energies of Th to Cm missed by up to 1 eV per atom.", "A label such as Li1 counts that element's sites, in the structure's order.", "The formation energy is relative to bcc Li, α-Np, ω-Ti (lower in r²SCAN than its usual form) and orthorhombic S₈.", "Our list of phases has no other structure of this formula, so none was compared.", "A partly filled 5f shell has several states in r²SCAN, and a calculation can end in one that is up to 0.1 eV per atom above the lowest, with another gap and another ranking of the magnetic orders.", "The moments on neptunium are the spins alone, without the orbital moment, which opposes the spin and is usually as large or larger. The real moments on neptunium, and their order, may be quite different, or they may vanish.", "Neptunium has no stable isotope, so this crystal is radioactive.", "Its two gaps alone don't show whether spin–orbit coupling has inverted the bands.", "r²SCAN can choose the wrong magnetic order, or give one to a crystal that really has none."], "caution": "Some of these results are doubtful; see the notes after them.", "values": {"formation_energy_eV_per_atom": -1.716, "energy_above_hull_meV_per_atom": 66, "cohesive_energy_eV_per_atom": 4.72, "band_gap_eV": 0.08, "gap_is_direct": false, "least_direct_gap_eV": 0.27, "density_g_per_cm3": 4.71, "volume_Å3_per_atom": 18.82, "magnetic_order": "antiferromagnetic", "kind_of_order_is_decided_in_this_method": false, "net_moment_μB_per_formula_unit": 0.0, "formation_energy_with_spin_orbit_eV_per_atom": -1.707, "band_gap_with_spin_orbit_eV": 0.14, "dimensions_of_bonding": 3, "is_polar": false, "nearest_neighbours_Å": {"Ti–S": 2.57, "Li–S": 2.6, "Np–S": 2.69}, "neighbours": {"Li1": "6 S (2 at 2.69 and 4 at 2.78 Å) [LiS₆ octahedron, angles 86 to 94°]", "Li2": "6 S (2 at 2.60 and 4 at 2.62 Å) [LiS₆ octahedron, angles 86 to 94°]", "Np": "6 S (2 at 2.69 and 4 at 2.72 Å) [NpS₆ octahedron]", "Ti": "6 S (4 at 2.57 and 2 at 2.59 Å) [TiS₆ octahedron, angles 85 to 95°]", "S1": "1 Ti at 2.59 Å, 3 Li (2 at 2.62 and 1 at 2.69 Å) and 2 Np at 2.72 Å", "S2": "2 Ti at 2.57 Å, 3 Li (1 at 2.60 and 2 at 2.78 Å) and 1 Np at 2.69 Å"}, "shortest_distances_of_other_pairs_Å": {"Li–Li": 3.73, "Np–Ti": 3.73, "Li–Np": 3.76, "Li–Ti": 3.76, "Np–Np": 3.79, "Ti–Ti": 3.79}, "lowest_mixture_of_other_formulas": [{"formula": "LiTiS2", "space_group": "P-3m1", "share_of_atoms": 0.5, "formation_energy_eV_per_atom": -1.633, "structure_is_from": "the Materials Project"}, {"formula": "Np2S3", "space_group": "Pnma", "share_of_atoms": 0.312, "formation_energy_eV_per_atom": -2.181, "structure_is_from": "the Materials Project"}, {"formula": "Li2S", "space_group": "Fm-3m", "share_of_atoms": 0.188, "formation_energy_eV_per_atom": -1.511, "structure_is_from": "the Materials Project"}], "energy_above_that_mixture_meV_per_atom": 66}, "structure": {"cell": {"a": 6.436, "b": 3.791, "c": 6.534, "beta": 109.14}, "sites": [["Li", "1a", 0, 0, 0], ["Li", "1e", 0.5, 0.5, 0], ["Np", "1f", 0, 0.5, 0.5], ["Ti", "1g", 0.5, 0, 0.5], ["S", "2m", 0.2641, 0, 0.7544], ["S", "2n", 0.2739, 0.5, 0.2654]], "relaxed_in": "r²SCAN", "before_relaxation": {"source": "a calculated one from the Alexandria database", "space_group": "P2/m", "cell": {"a": 6.381, "b": 3.729, "c": 6.53, "beta": 108.98}, "sites": [["Li", "1a", 0, 0, 0], ["Li", "1e", 0.5, 0.5, 0], ["Np", "1f", 0, 0.5, 0.5], ["Ti", "1g", 0.5, 0, 0.5], ["S", "2m", 0.2683, 0, 0.7511], ["S", "2n", 0.2708, 0.5, 0.2607]]}}, "notes_on_the_results": {"notes": ["Through its 6 S, Li1 shares edges with 6 Li, 4 Np and 2 Ti, and corners with 6 Ti. Through its 6 S, Li2 shares edges with 6 Li, 2 Np and 4 Ti, and corners with 6 Np. Through its 6 S, Np shares edges with 6 Li, 2 Np and 4 Ti, and corners with 6 Li. Through its 6 S, Ti shares edges with 6 Li, 4 Np and 2 Ti, and corners with 6 Li.", "The magnetic order is undecided, since the lowest states are too close to rank with confidence.", "Its gap is called direct or indirect in the zone of the magnetic cell, which is twice as large as the crystal's primitive cell and folds its bands. r²SCAN puts the filled 5f levels of neptunium too high and the empty ones too low, so the real gap may be much wider than r²SCAN's."]}, "run_times": {"relaxation_and_ground_state": ["The learned potential PET-OMat, first guess at the structure, which DFT may not use (8 atoms): 10 s on 4 vCPUs (Intel Xeon).", "r²SCAN single point (8 atoms, 60 k-points, spin-polarised): 33 s on 4 vCPUs (Intel Xeon).", "r²SCAN single point, 24 runs (spin-polarised): from 19 s (16 atoms, 144 k-points, light settings) to 26 min (32 atoms, 160 k-points) on 16 vCPUs, summing to 49 min.", "r²SCAN relaxation, 2 runs (spin-polarised): 44 s (8 atoms, 120 k-points, 9 steps) and 40 min (32 atoms, 32 k-points, 8 steps) on 16 vCPUs.", "r²SCAN relaxation, with its SCF unconverged (32 atoms, 32 k-points, spin-polarised): 55 s on 16 vCPUs (AMD EPYC).", "r²SCAN single point with band energies, 4 runs (16 atoms, spin-polarised): from 14 s (100 k-points, bands at 18 k-points) to 93 s (320 k-points, bands at 19 k-points) on 16 vCPUs, summing to 3.0 min.", "r²SCAN+SOC single point with band energies, 2 runs (16 atoms, 100 k-points): 6.2 min (bands at 18 k-points) and 13 min (with a search for the band edges over many further k-points) on 16 vCPUs (Intel Xeon).", "Together these used 30 vCPU-hours."]}}